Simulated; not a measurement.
{"step": "MoCl4* + Al* → MoCl3* + AlCl*", "face": "Mo(111)", "about": "Part of a network of reactions for the thermal atomic layer deposition of Mo on itself. The slab was cut from the crystal at rev-vdW-DF2's lattice (a = 3.149 Å), and is 9.7 Å thick, with its lowest 50% of atoms held. In rev-vdW-DF2 its surface energy is 8% above that of the lowest face that was tried, (110). In rev-vdW-DF2's tests of this slab with Cl, CO and an adatom, a finer k-mesh than the energies' moved an energy of adsorption by up to 0.03 eV (1.5%), a wider cell (where the site was the same) by 0.010 eV (0.6%), and more held layers by 0.06 eV (3.7%), where the percentages are of those energies' mean size.", "method": "Plane-wave PAW DFT in our DFT code. rev-vdW-DF2 made the structures and vibrations, from starts that learned potentials proposed, and r²SCAN+rVV10, optB88-vdW and RPBE are single points on those structures. optB88-vdW is close kin to rev-vdW-DF2, so their agreement shows little, and RPBE has no dispersion, so it binds large fragments too weakly. A star marks what is adsorbed. Each fragment is alone in its cell on a clean face, where a film that grows is crowded and rough. Energies are electronic, with no zero-point energy unless they say so. The slab is Mo84, with its lowest 42 atoms held, in a cell of 1.20 nm² by 25 Å, with a dipole correction. Its k-mesh is 2×2 shifted for structures and 3×3 shifted for energies, which are extrapolated from a Gaussian smearing of 0.2 eV. Each energy had a search for lower electronic states. rev-vdW-DF2's also tested for a magnet, and the other methods have spin only where it found one. Wavenumbers are with the slab held still, so by the reduced mass the stretch of a bond to one of its atoms is too low, by up to about half where that atom is much the lighter. Reactants and products are each at their lowest found, and apart, from runs that aren't among those timed here. For a metal complex that any cycle doses, a whole silane, H2, O2, O3 and N2O, that is only among the forms in which it lands from the gas. Atoms count as bonded within 1.22 times the sum of their covalent radii plus 0.1 Å, and hollows of different stacking aren't told apart.", "search": "The learned potential PET-MAD began 36 scans and 80 guesses with the bonds half made, and refined the lowest. Another learned potential climbed from 32 copies of the lowest tops. DFT tried 1 of the lowest paths, and a lower one may exist. Moves between sites and conformers are taken to be faster than the step. One calculator jumped between all these structures, which is the likely cause of any warning on its trajectory's energy.", "known_errors": ["Against 15 barriers of small molecules on Ru, Rh, Ir and NiAl, derived from measurements (three are those of functionals that match molecular beams, one of them RPBE), the mean absolute error was 0.41 eV (46% of the mean size) in rev-vdW-DF2, 0.50 (55%) in r²SCAN+rVV10, 0.35 (39%) in optB88-vdW and 0.16 (18%) in RPBE. On average rev-vdW-DF2 put the 7 from the gas 0.56 eV (77%) too low, the 5 splittings on the surface 0.29 eV (31%) too low and the 3 recombinations 0.28 eV (22%) too high. In rev-vdW-DF2, 29 differences between them of over 0.2 eV (0.87 on average) were 58% off, and 86% had the right sign. So rev-vdW-DF2 missed our pass mark (0.2 eV and 25%, with differences under 50% off and 85% right in sign). RPBE met it. Trends between faces are barely tested. No measured case had a halogen, a precursor or a large ligand, or was on Mo or a silicide.", "In all 26 whole reactions that were checked against tabulated enthalpies (of metal halides, carbonyls and RuO₄), all four methods put the way from the gaseous precursor to the film too far uphill, by a mean 1.6 to 1.9 eV a molecule (47% to 57% of the mean size). Their spread doesn't show this error, and how it's shared among the steps is unknown.", "A random 162 steps were searched again on PET-MAD alone, about three times as hard and from another seed. In rev-vdW-DF2 its top was over 0.1 eV lower (about 14% of a typical barrier) in 24, and that much higher in 11. Only 10 of the lower ones were converged saddles that lead to the products, and those were at most 0.5 eV lower.", "As a test of the program alone, VASP made r²SCAN+rVV10 single points on the same structures for 1099 steps of smaller fragments without spin. Its barriers differed from our DFT code's by a mean 0.004 eV (0.6% of their mean size), and by at most 0.03."], "outcome": "On the lowest proposed path DFT couldn't converge this step's saddle, so the barrier is only an estimate, which may be too high or too low. The top is no stationary point: DFT relaxed it with its reacting coordinates held where PET-MAD's path was highest, and with springs on any other bond within the adsorbate that was about to part. ", "reaction_energy_eV": {"rev-vdW-DF2": -1.75, "r²SCAN+rVV10": -1.81, "optB88-vdW": -1.65, "RPBE": -2.03, "range": "0.38 eV, 21% of their mean size (0.16 eV without RPBE)", "signs": "agree"}, "in_rev-vdW-DF2": {"apart": {"MoCl4*": "Mo to 4 Mo; Cl to 1 Mo (×3); Cl to 3 Mo", "Al*": "Al to 7 Mo", "AlCl*": "Al to 7 Mo; Cl to 1 Mo", "MoCl3*": "Mo to 7 Mo; Cl to 1 Mo (×3)"}, "at_the_top": {"bonds_to_the_slab_Å": {"Mo1–Mo(s)": [2.37, 2.54, 3.06, 3.29], "Cl2–Mo(s)": [2.55, 2.69, 2.87], "Cl3–Mo(s)": [2.45], "Cl4–Mo(s)": [2.42], "Cl5–Mo(s)": [2.54], "Al6–Mo(s)": [2.65, 2.77, 2.78, 2.78, 3.0, 3.03, 3.14]}, "own_bonds_Å": {"Mo1–Cl2": 2.87, "Mo1–Cl3": 2.43, "Mo1–Cl5": 2.46, "Cl4–Al6": 2.73}, "bader_charge_e": -1.21, "bader_charges_e": {"Mo1": 0.67, "Cl2": -0.62, "Cl3": -0.58, "Cl5": -0.6, "Al6": 0.58}, "work_function_eV": {"clean": 4.27, "with_it": 4.68}, "d_band_centre_of_the_bonded_atoms_when_clean_eV": -0.16, "largest_move_of_a_slab_atom_Å": 0.25, "wavenumbers_cm-1": "123i 62i 40 51 59 87 92 102 156 179 180 188 206 210 243 248 261 291", "structure_Å": "Mo1 0.00 0.00 1.56; Cl2 2.59 -1.24 1.69; Cl3 1.15 1.93 2.48; Cl4 -2.95 1.10 2.59; Cl5 -0.98 -2.21 2.03; Al6 -5.17 1.47 1.04; Mo(s) -0.18 0.53 -0.74; Mo(s) 1.55 2.52 0.14; Mo(s) -2.56 0.96 0.20; Mo(s) 0.70 -1.99 0.14; Mo(s) 3.19 -2.41 -0.65; Mo(s) -6.96 -0.43 0.09; Mo(s) -5.19 1.47 -1.62; Mo(s) -4.37 -0.87 -0.65; Mo(s) -3.53 3.37 -0.67; Mo(s) -7.75 1.99 -0.67; Mo(s) -6.04 3.92 0.04"}}, "run_times": ["a search for a fragment's poses with the learned potential PET-MAD (89 atoms): 819 s on 16 vCPUs (Intel Xeon).", "a search for a step's saddles with the learned potential PET-MAD (90 atoms): 3,136 s on 16 vCPUs (Intel Xeon).", "rev-vdW-DF2 search for a saddle and its ends in our DFT code, with the learned potential PET-MAD choosing the steps (90 atoms): 1,397 s on 16 vCPUs (Intel Xeon).", "rev-vdW-DF2 relaxation of a slab in our DFT code (84 atoms): 71 s on 16 vCPUs (Intel Xeon).", "rev-vdW-DF2 single point on a slab in our DFT code, with a search for lower electronic states, 3 runs (84 to 90 atoms): 55 to 3,690 s each on 16 vCPUs (AMD EPYC, Intel Xeon).", "r²SCAN+rVV10 single point on a slab in our DFT code, with a search for lower electronic states, 2 runs (84 to 90 atoms): 183 to 955 s each on 16 vCPUs (AMD EPYC, Intel Xeon).", "optB88-vdW single point on a slab in our DFT code, with a search for lower electronic states, 2 runs (84 to 90 atoms): 57 to 81 s each on 16 vCPUs (AMD EPYC, Intel Xeon).", "RPBE single point on a slab in our DFT code, with a search for lower electronic states, 2 runs (84 to 90 atoms): 65 to 168 s each on 16 vCPUs (AMD EPYC, Intel Xeon).", "searches for saddles and their ends with a learned potential, and not DFT (90 atoms): 21 s on one shared H100.", "rev-vdW-DF2 force constants of an adsorbate by finite differences in our DFT code (90 atoms): 2,400 s on 16 vCPUs (Intel Xeon)."]}